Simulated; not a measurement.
{"formula": "Ce2Ni3OsSi4", "space_group": "P-4m2", "property": "relaxed structure and formation energy", "method": {"name": "r²SCAN", "program": "dft", "known_error": "On alloys and other crystals with few anions or none in our tests, it missed measured formation enthalpies by 0.05 eV per atom and volumes by 1.5% on average. Its competing phases and elements may have used any of our builds. Put on one zero, their energies agreed within 0.13 meV per atom in nine of ten, but about one magnetic run in fifty ended in another state."}, "notes": ["A learned potential took the relaxation's first steps, and DFT finished it. No distortion of lower symmetry was looked for, except any that an order of spins or orbitals brings, so the crystal may be unstable against one.", "The values with spin–orbit coupling rest on a further run, with no atom moved and the spins started along c. All the others leave it out.", "The hull is built from a list of measured and predicted phases of these elements, in the same method. Most of those were relaxed by a learned potential and then loosely by DFT, which in a few left the potential's cell as it was.", "In our tests the cohesive energies of 22 transition metals missed by 0.4 eV per atom on average, and a compound carries its elements' errors in proportion.", "The states at the Fermi level are averaged over about 0.1 eV.", "A label such as Ni1 counts that element's sites, in the structure's order.", "The formation energy is relative to fcc Ce, ferromagnetic fcc Ni, hcp Os and diamond Si.", "Our list of phases has no other structure of this formula, so none was compared.", "r²SCAN leaves the 4f electron of trivalent Ce at the Fermi level, which can make an insulator a metal. A partly filled 4f shell has several states in r²SCAN, and a calculation can end in one that is up to 0.1 eV per atom above the lowest.", "r²SCAN can give a metal moments that are too large, or that the real one lacks, and can choose the wrong order.", "The moment on Ce is the spin alone, without the orbital moment, which opposes the spin and is usually larger."], "structure": {"cell": {"a": 4.02, "c": 9.672}, "sites": [["Ce", "2g", 0, 0.5, 0.257], ["Ni", "1a", 0, 0, 0], ["Ni", "2g", 0, 0.5, 0.6211], ["Os", "1b", 0.5, 0.5, 0], ["Si", "1c", 0.5, 0.5, 0.5], ["Si", "1d", 0, 0, 0.5], ["Si", "2g", 0, 0.5, 0.8667]], "relaxed_in": "r²SCAN", "before_relaxation": {"source": "a calculated one from the Alexandria database", "space_group": "P-4m2", "cell": {"a": 4.029, "c": 9.696}, "sites": [["Ce", "2g", 0, 0.5, 0.2555], ["Ni", "1a", 0, 0, 0], ["Ni", "2g", 0, 0.5, 0.6212], ["Os", "1b", 0.5, 0.5, 0], ["Si", "1c", 0.5, 0.5, 0.5], ["Si", "1d", 0, 0, 0.5], ["Si", "2g", 0, 0.5, 0.8648]]}}, "values": {"formation_energy_eV_per_atom": -0.816, "energy_above_hull_meV_per_atom": 0, "cohesive_energy_eV_per_atom": 5.69, "band_gap_eV": 0.0, "states_at_fermi_level_per_eV_per_atom": 0.49, "unenhanced_sommerfeld_coefficient_mJ_per_K2_per_mol_of_atoms": 1.16, "density_g_per_cm3": 8.06, "volume_Å3_per_atom": 15.63, "magnetic_order": "antiferromagnetic", "kind_of_order_is_decided_in_this_method": true, "net_moment_μB_per_formula_unit": 0.0, "formation_energy_with_spin_orbit_eV_per_atom": -0.817, "band_gap_with_spin_orbit_eV": 0.0, "states_at_fermi_level_with_spin_orbit_per_eV_per_atom": 0.53, "dimensions_of_bonding": 3, "is_polar": false, "nearest_neighbours_Å": {"Ni–Si": 2.33, "Os–Si": 2.39, "Ce–Ni": 3.08}, "neighbours": {"Ce": "6 Ni (4 at 3.08 and 2 at 3.20 Å), 8 Si (4 at 3.08 and 4 at 3.09 Å) and 2 Os at 3.20 Å", "Ni1": "4 Si at 2.39 Å, 4 Os at 2.84 Å and 4 Ce at 3.20 Å", "Ni2": "5 Si (4 at 2.33 and 1 at 2.38 Å) and 4 Ce at 3.08 Å", "Os": "4 Si at 2.39 Å, 4 Ni at 2.84 Å and 4 Ce at 3.20 Å", "Si1 and Si2": "4 Ni at 2.33 Å, 4 Si at 2.84 Å and 4 Ce at 3.09 Å", "Si3": "3 Ni (1 at 2.38 and 2 at 2.39 Å), 2 Os at 2.39 Å and 4 Ce at 3.08 Å"}, "shortest_distances_of_other_pairs_Å": {"Ni–Ni": 3.68}, "lowest_mixture_of_other_formulas": [{"formula": "CeNi2Si2", "space_group": "P4/nmm", "share_of_atoms": 0.75, "formation_energy_eV_per_atom": -0.823, "structure_is_by_analogy": true}, {"formula": "CeOs2Si2", "space_group": "I4/mmm", "share_of_atoms": 0.25, "formation_energy_eV_per_atom": -0.775, "structure_is_from": "the Materials Project"}], "energy_above_that_mixture_meV_per_atom": -5}, "notes_on_the_results": {"notes": ["The CeNi₂Si₂ in the mixture lies 16 meV per atom below a measured form, which is in space group I4/mmm (COD 1526699).", "The relaxed crystal is itself among the listed phases, one from Alexandria."]}, "run_times": {"relaxation_and_ground_state": ["The learned potential PET-OMat, first guess at the structure, which DFT may not use (10 atoms): 16 s on 4 vCPUs (Intel Xeon).", "r²SCAN single point, 7 runs: from 12 s (10 atoms, 196 k-points, light settings) to 46 s (20 atoms, 98 k-points, spin-polarised, light settings) on 4 vCPUs (Intel Xeon), summing to 3.1 min.", "r²SCAN single point, 9 runs (spin-polarised): from 31 s (20 atoms, 108 k-points, light settings) to 2.1 min (40 atoms, 144 k-points) on 16 vCPUs (Intel Xeon), summing to 8.4 min.", "r²SCAN relaxation, 2 runs (spin-polarised): 31 s (10 atoms, 256 k-points, 5 steps) and 90 s (40 atoms, 64 k-points, 4 steps) on 16 vCPUs (Intel Xeon).", "r²SCAN single point with band energies (40 atoms, 144 k-points, bands at 58 k-points, spin-polarised): 3.9 min on 16 vCPUs (Intel Xeon).", "r²SCAN single point with density of states (40 atoms, 32 k-points, 256-point k-mesh for the density of states, spin-polarised): 2.3 min on 16 vCPUs (Intel Xeon).", "r²SCAN+SOC single point with density of states (40 atoms, 32 k-points, 256-point k-mesh for the density of states): 4.6 min on 16 vCPUs (Intel Xeon).", "Together these used 5.9 vCPU-hours."]}}